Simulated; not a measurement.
{"formula": "SrLaZnRuO6", "space_group": "Pc", "property": "piezoelectric response", "method": {"name": "r²SCAN, from the Berry phases and stresses of strained cells, the Born charges and the vibrations at Γ, at 0 K, with those charges from Berry phases, and with the electronic permittivity in HSE06, in its magnetic order", "program": "dft", "known_error": "In our tests of r²SCAN on three crystals like wurtzite, d₃₃ was 2 to 20% from the measured one, and a soft crystal's coefficients, or those whose electrons' and atoms' parts largely cancel, can be much further off; none of those tests was on a magnet."}, "notes": ["Perturbation theory here doesn't take r²SCAN with spin, so the electronic permittivity, on which k² and g rest in part, is HSE06's. In our tests HSE06's electronic permittivity was 5% below the measured one in MnO, and 7 to 25% below PBEsol+U's in four oxides.", "The coefficients are the independent ones of one domain, in Voigt's notation, with x along a and y in the plane of a and b. e is for a held strain, and d for a free crystal. Both change sign in the inverted crystal.", "The remaining notes are on the crystal's structure and ground state.", "r²SCAN can choose the wrong magnetic order, or give one to a crystal that really has none."], "caution": "The crystal's structure or ground state is in some doubt; see the notes after the results.", "structure": {"cell": {"a": 5.588, "b": 5.617, "c": 9.661, "beta": 125.26}, "sites": [["Sr", "2a", 0, 0.2193, 0], ["La", "2a", 0.4882, 0.2883, 0.5012], ["Zn", "2a", 0.7449, 0.2446, 0.2506], ["Ru", "2a", 0.2448, 0.2488, 0.75], ["O", "2a", 0.0073, 0.4623, 0.7838], ["O", "2a", 0.0833, 0.0323, 0.2892], ["O", "2a", 0.42, 0.4791, 0.2128], ["O", "2a", 0.4849, 0.0457, 0.7101], ["O", "2a", 0.5497, 0.2673, 0.9919], ["O", "2a", 0.9237, 0.2389, 0.5072]], "relaxed_in": "r²SCAN", "starting_structure": "a calculated one from the Materials Project"}, "values": {"largest_longitudinal_e_C_per_m2": 0.29, "largest_longitudinal_d_pC_per_N": 1.9, "largest_shear_d_pC_per_N": 3.2, "size_of_hydrostatic_d_pC_per_N": 0.8, "largest_longitudinal_g_mV_m_per_N": 8.8, "largest_thickness_coupling_k2_percent": 0.2, "largest_shear_thickness_coupling_k2_percent": 0.3, "largest_clamped_film_e31f_C_per_m2": 0.26, "largest_harvesting_figure_GPa": 0.32, "e_C_per_m2": {"e11": -0.19, "e12": -0.05, "e13": -0.07, "e15": -0.15, "e24": 0.12, "e26": -0.14, "e31": -0.05, "e32": 0.1, "e33": 0.19, "e35": -0.07}, "d_pC_per_N": {"d11": -1.0, "d12": 0.2, "d13": 0.2, "d15": -2.1, "d24": 1.4, "d26": -2.7, "d31": -1.1, "d32": 0.4, "d33": 1.2, "d35": -1.0}, "elastic_constants_GPa": {"C11": 249, "C12": 114, "C13": 136, "C22": 207, "C23": 113, "C33": 235, "C44": 78.9, "C55": 74.9, "C66": 51.8, "C15": -4.8, "C25": -0.2, "C35": 1.6, "C46": -2.5}}, "ground_state": {"method": "r²SCAN", "program": "dft", "energy_above_hull_meV_per_atom": 0, "magnetic_order": "antiferromagnetic"}, "notes_on_the_results": {"notes": ["The longitudinal e is largest in size along (x, y, z) = (0.91, 0.00, 0.41), at −0.29 C/m². Of that, −0.20 comes from the electrons with the atoms held, and −0.09 from the atoms' shifts, which follow the vibration at 368 cm⁻¹ (67% O and 31% Ru, by kinetic energy).", "A plate's most nearly longitudinal thickness vibration has a coupling k² of up to 0.2%, with the plate's normal along (x, y, z) = (0.92, 0.00, 0.39). Along it, the static permittivity with the cell held is 24.3, and the stiffness against stretching is 253 GPa. A shear thickness vibration's k² is up to 0.3%, with the normal along (x, y, z) = (0.48, 0.00, 0.88). Its motion is along (x, y, z) = (0.85, 0.00, −0.52), with an e of 0.18 C/m² in size and a stiffness at zero field of 56.2 GPa. The static permittivity along that normal is 24.6.", "In a film that its substrate holds in the plane, the transverse coefficient e₃₁,f, which is the charge on its faces for a stretch in the plane, is up to 0.26 C/m² in size, with the film's normal along (x, y, z) = (0.83, 0.00, 0.55). With that normal, e₃₁,f is +0.26 C/m² for a stretch along (x, y, z) = (−0.55, 0.00, 0.83), against +0.13 for one across that. Of the +0.26, +0.12 comes from the electrons with the atoms held, and +0.14 from the atoms' shifts, to which the vibration at 135 cm⁻¹ (64% La, 15% Sr and 11% O, by kinetic energy) gives +0.18. The harvesting figure e₃₁,f²/ε is up to 0.32 GPa, with the normal along (x, y, z) = (0.83, 0.00, 0.55), where the film's relative permittivity is 24.3.", "In size, the largest longitudinal d is 1.9 pC/N, along (x, y, z) = (0.90, 0.00, 0.44). The largest voltage coefficient g of a plate with electrodes on its faces, which is d over the free crystal's permittivity, both along its normal, is 8.8 mV m/N, along (x, y, z) = (0.90, 0.00, 0.44). The largest shear coefficient of any cut is 3.2 pC/N in size, with the field along (x, y, z) = (0.45, 0.45, 0.77), and the shear in a plane that contains the field. The hydrostatic coefficient, which is the polarisation that an equal pressure on all sides gives, is 0.8 pC/N in size.", "For comparison, the crystal was relaxed again and calculated wholly in PBEsol, with a U of 3.5 eV on Ru. Its volume there is 1.4% smaller. Its gap on the k-mesh is then 1.49 eV. That gives a largest longitudinal e of 0.25 C/m² and d of 1.8 pC/N. That relaxation, and any run in PBEsol with phonons or Berry phases, count in this record's times, but not in its values.", "The remaining notes are on the crystal's structure and ground state.", "Without a U, the gap in r²SCAN of a compound with moments on an open d shell can be several times too narrow.", "The ground state leaves out spin–orbit coupling, which is strong on Ru, and can change or remove the moments, and with them the order and any gap."]}, "run_times": {"this_property": ["r²SCAN finite-difference Γ-point phonons with their ground state (40 atoms, 32 k-points, spin-polarised): 20 min on 16 vCPUs (AMD EPYC).", "r²SCAN single point with Berry-phase polarisation, 70 runs (40 atoms, spin-polarised): from 30 s (48 k-points) to 86 s (100 k-points) on 16 vCPUs, summing to 69 min.", "HSE06 single point (40 atoms, 12 k-points, spin-polarised): 66 s on 16 vCPUs (AMD EPYC).", "HSE06 DFPT permittivity and Born charges with their ground state (40 atoms, 12 k-points, further k-points of its own for the field's response, spin-polarised): 15 min on 32 vCPUs (AMD EPYC).", "PBEsol+U single point, 2 runs (40 atoms, spin-polarised): 37 s (16 k-points) and 70 s (75 k-points) on 4 vCPUs.", "PBEsol+U relaxation (40 atoms, 16 k-points, spin-polarised, 5 steps): 71 s on 4 vCPUs (Intel Xeon 6975P-C).", "PBEsol+U single point with band energies, 2 runs (40 atoms, 75 k-points, spin-polarised): 6.4 min (bands at 69 k-points) and 9.6 min (bands at 53 k-points) on 4 vCPUs (Intel Xeon).", "PBEsol+U single point with band energies (40 atoms, 75 k-points, bands at 51 k-points, spin-polarised): 1.8 min on 16 vCPUs (AMD EPYC).", "PBEsol+U DFPT Γ-point phonons, permittivity and Born charges with their ground state (40 atoms, 32 k-points, further k-points of its own for the field's response, spin-polarised): 6.4 min on 16 vCPUs (AMD EPYC).", "PBEsol+U single point with Berry-phase polarisation, 9 runs (40 atoms, 100 k-points, spin-polarised): 39 to 81 s each on 16 vCPUs, summing to 8.4 min.", "Together these used 38 vCPU-hours."]}}